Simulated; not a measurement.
{"formula": "CaFeF6", "space_group": "P-1", "property": "electric field gradients and quadrupole couplings", "method": {"name": "r²SCAN+U (U = 2.5 eV on Fe)", "program": "dft", "known_error": "In our tests on 74 crystals, none a known magnet or with a U, 83 quadrupole couplings lay typically 10% from the measured ones, but small ones can be far off, and in four salts with nearly degenerate d orbitals Fe's Mössbauer splittings were mostly 1.6 to 3 times too large."}, "notes": ["The gradients are for atoms at rest. Vzz is the tensor's principal value of largest size. A coupling is the size of eQVzz/h, for the isotope's tabulated quadrupole moment Q (Stone, IAEA, INDC(NDS)-0833, 2021). A site's number counts its element's sites in the structure's order.", "The gradients are those of the magnetic state, whose order, uneven filling of the orbitals or slight distortion can give a site a gradient or an asymmetry that the structure's symmetry forbids. Where it makes a site's atoms differ, the largest is given. An NQR line leaves out the hyperfine field of that order, which would split it.", "The remaining notes are on the crystal's structure and ground state.", "In our tests on five chlorides and bromides, the gap in r²SCAN with a U was up to 1.5 eV too narrow. We have tested no fluoride, whose gap may be several eV too narrow.", "r²SCAN+U can choose the wrong magnetic order, or give one to a crystal that really has none.", "With a U, an order of the d orbitals can distort a crystal far more than it really does."], "caution": "The crystal's structure or ground state is in some doubt; see the notes after the results.", "values": {"sites": {"Ca": {"Vzz_1e21_V_per_m2": 3.35, "asymmetry": 0.57, "Vzz_axis": "at 80° to its shortest bond (to F)", "isotope": "43Ca", "quadrupole_coupling_size_MHz": 3.31, "highest_NQR_line_MHz": 0.685}, "Fe": {"Vzz_1e21_V_per_m2": 8.35, "asymmetry": 0.58}, "F1": {"Vzz_1e21_V_per_m2": 13.0, "asymmetry": 0.05}, "F2": {"Vzz_1e21_V_per_m2": 17.8, "asymmetry": 0.11}, "F3": {"Vzz_1e21_V_per_m2": 9.57, "asymmetry": 0.15}}}, "structure": {"cell": {"a": 4.872, "b": 5.281, "c": 5.384, "alpha": 66.87, "beta": 67.22, "gamma": 63.71}, "sites": [["Ca", "1a", 0, 0, 0], ["Fe", "1h", 0.5, 0.5, 0.5], ["F", "2i", 0.1433, 0.7197, 0.7141], ["F", "2i", 0.2763, 0.5595, 0.2782], ["F", "2i", 0.4076, 0.1536, 0.7355]], "relaxed_in": "r²SCAN+U (U = 2.5 eV on Fe)", "starting_structure": "a calculated one from the Materials Project"}, "ground_state": {"method": "r²SCAN+U", "program": "dft", "energy_above_hull_meV_per_atom": 30, "magnetic_order": "ferromagnetic", "kind_of_order_is_decided_in_this_method": false}, "notes_on_the_results": {"notes": ["The remaining notes are on the crystal's structure and ground state.", "The crystal's relaxation began in space group R-3 with 8 atoms in the primitive cell, and didn't keep that symmetry.", "The crystal lies 30 meV per atom above another structure of this formula, one from our own calculations in space group C2/c.", "The magnetic order is undecided, since the lowest states are too close to rank with confidence.", "The electrons with a U may settle in several states, and this is the lowest that a search found in this cell."]}, "run_times": {"this_property": ["r²SCAN+U single point with electric field gradients (8 atoms, 384 k-points, spin-polarised): 24 s on 16 vCPUs (AMD EPYC)."]}}